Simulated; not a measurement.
{"formula": "VCoSi", "space_group": "F-43m", "property": "Bader charges", "method": {"name": "r²SCAN, with Bader's analysis of the density", "program": "our DFT code", "known_error": "In our tests on over 100 crystals, our DFT code's and VASP's mean charges of an element differed by 0.01 e in the median, and by about 0.3 e at most, in perchlorates, where our DFT code's match a calculation with all the electrons."}, "notes": ["A Bader charge is not an oxidation state: in a salt it's usually smaller, and in an alloy it also counts how the atoms share the space.", "Our own script averages the atoms' charges, and gives any maximum of the density on a bond between two like atoms of a non-metal or metalloid to those atoms.", "The remaining notes are on the crystal's structure and ground state.", "r²SCAN puts the magnetic metals Cr, Fe and Co too low in energy beside many of their compounds, so one that has been made can seem unstable, most of all where that element is among its competing phases.", "In an intermetallic compound, boride, carbide or silicide of a transition metal, the gap in r²SCAN can be too wide as well as too narrow."], "structure": {"cell": {"a": 5.381}, "sites": [["V", "4a", 0, 0, 0], ["Co", "4c", 0.25, 0.25, 0.25], ["Si", "4b", 0.5, 0.5, 0.5]], "relaxed_in": "r²SCAN", "starting_structure": "a calculated one from the Open Quantum Materials Database"}, "values": {"mean_charges_e": {"V": 1.18, "Co": -1.12, "Si": -0.07}, "mean_basin_volumes_Å3": {"V": 9.8, "Co": 14.2, "Si": 14.9}}, "ground_state": {"method": "r²SCAN", "program": "our DFT code", "energy_above_hull_meV_per_atom": 20, "magnetic_order": "none"}, "notes_on_the_results": {"notes": ["The remaining notes are on the crystal's structure and ground state.", "The crystal lies 20 meV per atom above another structure of this formula, a measured one (COD 8102916) in space group Pnma."]}, "run_times": {"this_property": ["Our DFT code, r²SCAN single point with Bader charges (3 atoms, 1,024 k-points): 9 s on 4 vCPUs (AMD EPYC)."]}}